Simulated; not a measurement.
{"formula": "Y3IrAl3Sn2", "space_group": "P-62m", "property": "electric field gradients and quadrupole couplings", "method": {"name": "r²SCAN", "program": "dft", "known_error": "These runs use's own PAW data, which differ from the ground state's."}, "notes": ["The gradients are for atoms at rest. Vzz is the tensor's principal value of largest size. A coupling is the size of eQVzz/h, for the isotope's tabulated quadrupole moment Q (Stone, IAEA, INDC(NDS)-0833, 2021).", "Spin–orbit coupling is left out, which can move the gradients at and beside Ir and Sn. In our tests it moved some heavy elements' by next to nothing, and Bi's in Bi₂Se₃ by over half."], "caution": "Some of these results are doubtful; see the notes after them.", "values": {"sites": {"Y": {"Vzz_1e21_V_per_m2": 2.56, "asymmetry": 0.46}, "Ir": {"Vzz_1e21_V_per_m2": 0.95, "asymmetry": 0.0, "Vzz_axis": "along c", "isotope": "191Ir", "quadrupole_coupling_size_MHz": 18.7, "highest_NQR_line_MHz": 9.34}, "Al": {"Vzz_1e21_V_per_m2": -3.04, "asymmetry": 0.17, "isotope": "27Al", "quadrupole_coupling_size_MHz": 10.8, "highest_NQR_line_MHz": 3.22}, "Sn": {"Vzz_1e21_V_per_m2": -15.7, "asymmetry": 0.0}}}, "structure": {"cell": {"a": 7.243, "c": 4.321}, "sites": [["Y", "3f", 0.3962, 0, 0], ["Ir", "1a", 0, 0, 0], ["Al", "3g", 0.7823, 0, 0.5], ["Sn", "2d", "1/3", "2/3", 0.5]], "relaxed_in": "r²SCAN", "starting_structure": "a calculated one from the Open Quantum Materials Database"}, "ground_state": {"method": "r²SCAN", "program": "dft", "energy_above_hull_meV_per_atom": 50, "magnetic_order": "none"}, "notes_on_the_results": {"notes": ["At Ir, a coarser mesh of k-points changes the gradient by 6%.", "By Löwdin's projections in the DFT code, Ir's d orbitals hold 8.08 electrons, and dxy + dx²−y² − (dxz + dyz)/2 − dz² is +0.16, with z along the axis of Vzz. These counts move charge from anions to cations, so they compare only between sites with like neighbours, and to about 0.03 electron. A positive imbalance makes Vzz more positive, but uneven p orbitals, which aren't counted, often outweigh it.", "The gradient at Ir is less sure than the known error says.", "At Y, Al and Sn, a coarser mesh of k-points may change the gradient by up to a quarter, or by 0.04 × 10²¹ V/m² where it is small."]}, "run_times": {"this_property": ["r²SCAN single point with electric field gradients (9 atoms, 2,736 k-points): 74 s on 4 vCPUs (Intel Xeon).", "r²SCAN single point with electric field gradients on a coarser k-mesh as a check (9 atoms, 1,215 k-points): 66 s on 4 vCPUs (Intel Xeon).", "r²SCAN single point (9 atoms, 588 k-points): 20 s on 4 vCPUs (AMD EPYC).", "Together these used 11 vCPU-minutes."]}}